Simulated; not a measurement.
{"formula": "Rb3K4AgBr8", "space_group": "C2/m", "property": "relaxed structure and formation energy", "method": {"name": "r²SCAN+rVV10", "program": "dft"}, "notes": ["The hull is built from a list of measured and predicted phases of these elements, in the same method. Most of those were relaxed by a learned potential and then loosely by DFT, which in a few left the potential's cell as it was.", "In our tests the cohesive energies of 22 transition metals missed by 0.4 eV per atom on average, and a compound carries its elements' errors in proportion.", "A label such as Rb1 counts that element's sites, in the structure's order.", "The formation energy is relative to bcc Rb, bcc K, fcc Ag and solid Br₂.", "Our list of phases has no other structure of this formula, so none was compared.", "r²SCAN+rVV10 puts Cu's and Ag's filled d levels too high, so such a compound's gap is typically 1 to 2 eV too narrow, and can close."], "caution": "Some of these results are doubtful; see the notes after them.", "values": {"formation_energy_eV_per_atom": -1.749, "energy_above_hull_meV_per_atom": 44, "cohesive_energy_eV_per_atom": 3.07, "band_gap_eV": 3.37, "density_g_per_cm3": 3.42, "volume_Å3_per_atom": 35.23, "magnetic_order": "none", "dimensions_of_bonding": 3, "is_polar": false, "nearest_neighbours_Å": {"Ag–Br": 2.98, "K–Br": 3.21, "Rb–Br": 3.33}, "neighbours": {"Rb1 and Rb2": "6 Br at 3.33 to 3.36 Å [RbBr₆ octahedron, angles 80 to 100°]", "K1": "6 Br (2 at 3.30 and 4 at 3.57 Å) [KBr₆ octahedron]", "K2 and K3": "6 Br at 3.21 to 3.25 Å [KBr₆ octahedron, angles 80 to 100°]", "Ag": "6 Br (4 at 2.98 and 2 at 3.28 Å) [AgBr₆ octahedron, uneven bonds]", "Br1": "3 K (2 at 3.21 and 1 at 3.30 Å), 1 Ag at 3.28 Å and 2 Rb at 3.33 Å", "Br2": "3 K (2 at 3.21 and 1 at 3.23 Å) and 3 Rb (2 at 3.33 and 1 at 3.35 Å)", "Br3": "1 Ag at 2.98 Å, 3 K (1 at 3.23, 1 at 3.25 and 1 at 3.57 Å) and 2 Rb at 3.34 and 3.36 Å"}, "lowest_mixture_of_other_formulas": [{"formula": "KBr", "space_group": "Fm-3m", "share_of_atoms": 0.5, "formation_energy_eV_per_atom": -1.979, "structure_is_from": "the Materials Project"}, {"formula": "Rb2AgBr3", "space_group": "Pnma", "share_of_atoms": 0.375, "formation_energy_eV_per_atom": -1.481, "structure_is_from": "the Materials Project"}, {"formula": "RbBr", "space_group": "Pm-3m", "share_of_atoms": 0.125, "formation_energy_eV_per_atom": -1.985, "structure_is_from": "the Materials Project"}], "energy_above_that_mixture_meV_per_atom": 44}, "structure": {"cell": {"a": 16.053, "b": 9.276, "c": 9.232, "beta": 124.9}, "sites": [["Rb", "2a", 0, 0, 0], ["Rb", "4e", 0.25, 0.25, 0], ["K", "2c", 0, 0, 0.5], ["K", "2d", 0, 0.5, 0.5], ["K", "4f", 0.25, 0.25, 0.5], ["Ag", "2b", 0, 0.5, 0], ["Br", "4i", 0.2508, 0, 0.742], ["Br", "4i", 0.2547, 0, 0.2641], ["Br", "8j", 0.0042, 0.2765, 0.2359]], "relaxed_in": "r²SCAN+rVV10", "before_relaxation": {"source": "a calculated one from the Alexandria database", "space_group": "C2/m", "cell": {"a": 16.58, "b": 9.481, "c": 9.418, "beta": 124.31}, "sites": [["Rb", "2a", 0, 0, 0], ["Rb", "4e", 0.25, 0.25, 0], ["K", "2c", 0, 0, 0.5], ["K", "2d", 0, 0.5, 0.5], ["K", "4f", 0.25, 0.25, 0.5], ["Ag", "2b", 0, 0.5, 0], ["Br", "4i", 0.2334, 0, 0.725], ["Br", "4i", 0.254, 0, 0.2626], ["Br", "8j", 0.0036, 0.2823, 0.2286]]}}, "notes_on_the_results": {"notes": ["DFT reaches this structure both by itself and after a learned potential has taken the relaxation's first steps. No distortion of lower symmetry was looked for, except any that an order of spins or orbitals brings, so the crystal may be unstable against one.", "The RbBr in the mixture lies 3 meV per atom below its usual form, which is in space group Fm-3m (COD 9009737).", "No moments survive from a start with parallel spins.", "Whether the band gap is direct is left open, since the calculated cell is nearly 4 copies of a smaller one, whose bands it folds together."], "on_the_method": {"known_error": "On compounds with a large volume per atom in our tests, it missed measured formation enthalpies by 0.06 eV per atom and volumes by 1.7% on average. Its competing phases and elements may have used any of our builds. Put on one zero, their energies agreed within 0.13 meV per atom in nine of ten, but about one magnetic run in fifty ended in another state."}}, "run_times": {"relaxation_and_ground_state": ["The learned potential PET-MAD, first guess at the structure, which DFT may not use (16 atoms): 11 s on 4 vCPUs (AMD EPYC).", "r²SCAN+rVV10 single point, 2 runs (16 atoms, 16 k-points, spin-polarised): 45 to 46 s each on 4 vCPUs (Intel Xeon).", "r²SCAN+rVV10 relaxation, 4 runs (16 atoms): from 11 s (16 k-points, 2 steps) to 21 s (4×4×4 k-mesh, 2 steps) on 16 vCPUs (Intel Xeon), summing to 59 s.", "r²SCAN+rVV10 single point with band energies, 2 runs (16 atoms, 16 k-points): 9 s (bands at 20 k-points) and 17 s (bands at 68 k-points) on 16 vCPUs (Intel Xeon).", "Together these used 29 vCPU-minutes."]}}